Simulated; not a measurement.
{"formula": "CuMg(SeO3)2", "space_group": "C2/m", "property": "magnetic ground state among collinear orders", "method": {"name": "r²SCAN+U (U = 3 eV on Cu)", "program": "dft", "known_error": "It can choose the wrong order, or give one to a crystal that really has none, and on three antiferromagnets of divalent Cu in our tests, r²SCAN with a U made the strongest coupling 1.3 to 1.9 times the measured one. Its competing phases and elements may have used one too. Put on one zero, their energies agreed within 0.13 meV per atom in nine of ten, but about one magnetic run in fifty ended in another state."}, "notes": ["The moments are spins alone, and a site's is that within a sphere whose radius is about 0.4 of its atom's shortest bond.", "A label such as O2 counts that element's sites, in the structure's order.", "In our tests on ten oxides and oxychlorides of divalent Cu, the gap in r²SCAN with a U missed measured ones by 0.4 eV on average, and was from 1.0 too narrow to 0.4 too wide."], "caution": "Some of these results are doubtful; see the notes after them.", "structure": {"cell": {"a": 8.267, "b": 5.293, "c": 6.215, "beta": 93.52}, "sites": [["Cu", "2a", 0, 0, 0], ["Mg", "2c", 0, 0, 0.5], ["Se", "4i", 0.3449, 0, 0.7924], ["O", "4i", 0.2446, 0, 0.5573], ["O", "8j", 0.0215, 0.2484, 0.2314]], "relaxed_in": "r²SCAN+U (U = 3 eV on Cu)", "starting_structure": "a calculated one from the Open Quantum Materials Database"}, "values": {"magnetic_order": "antiferromagnetic", "kind_of_order_is_decided_in_this_method": true, "net_moment_μB_per_formula_unit": 0.0, "site_moments_μB": {"Cu": [0.68, -0.68], "O2": [0.06, -0.06]}, "list_of_orders": [{"order": "the ground state's order (spins opposed in half of the Cu–Cu pairs at 4.91 Å and all at 6.22 Å)", "energy_meV_per_magnetic_atom": -13.7}, {"order": "spins opposed in half of the Cu–Cu pairs at 4.91 Å and none at 6.22 Å", "energy_meV_per_magnetic_atom": -13.0}, {"order": "spins opposed in all of the Cu–Cu pairs at 4.91 Å and all at 6.22 Å", "energy_meV_per_magnetic_atom": -0.9}, {"order": "spins opposed in none of the Cu–Cu pairs at 4.91 Å and all at 6.22 Å", "energy_meV_per_magnetic_atom": -0.6}, {"order": "parallel spins", "energy_meV_per_magnetic_atom": 0}]}, "ground_state": {"method": "r²SCAN+U", "program": "dft", "energy_above_hull_meV_per_atom": 41}, "notes_on_the_results": {"notes": ["By their coarse meshes of k-points, the list's energies can be several meV off.", "Spins are opposed in half of the Cu–Cu pairs at 4.91 Å and in all at 5.29 Å. The spins form alternating (1 1 −1) layers, 3.7 Å apart.", "This is the lowest state found from seven collinear starts. The list's distances and energies, per Cu, are from rougher runs with fewer k-points, on the structure relaxed from parallel spins. With the full k-points, and relaxed only where that promised a gain, this state lies 13.7 meV per Cu below parallel spins. Relaxing this order promised next to no gain, so its structure is the one to which the parallel start relaxed. The list leaves out further states, from −0.2 up.", "The electrons with a U may settle in several states, and this is the lowest that a search found in this cell."]}}